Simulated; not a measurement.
{"formula": "LaYO3", "space_group": "Imma", "property": "shifts of the vibrations at Γ with pressure", "method": {"name": "harmonic modes at Γ, from force constants by perturbation theory in r²SCAN, in cells with 2% less and more volume, with the shape and atoms relaxed", "program": "The DFT code, with our own scripts for the modes and their slopes", "known_error": "In our tests on 14 insulators without moments, half of 62 measured slopes, all under 10 cm⁻¹ per GPa, were met within 0.4, and nine in ten within 1.1."}, "notes": ["A Grüneisen parameter is −d ln ν/d ln V, and a slope is that times the frequency over the bulk modulus, both at zero pressure and 0 K.", "A line whose frequency is imaginary or zero is given no shift.", "In our tests, two codes' Grüneisen parameters differed by up to 0.15 for lines above 170 cm⁻¹, and mostly by up to 0.4 for those from 90 to 150, and none under 90 was compared. For a line near 90 cm⁻¹ that pressure softens fast, they were −5.9 and −4.4.", "Polar modes are taken at their transverse frequencies.", "A negative frequency is an imaginary one.", "Wavevectors q are in the reciprocal axes of the conventional cell. After ≡ comes the shortest equivalent one.", "The remaining notes are on the crystal's structure and ground state.", "The gap in r²SCAN is typically 20 to 30% too narrow, by our tests."], "caution": "Some of these results are doubtful; see the notes after them.", "values": {"highest_mode_slope_cm-1_per_GPa": null, "highest_mode_gruneisen_parameter": null, "least_gruneisen_parameter_of_modes_from_50_cm-1": null, "modes": [{"frequency_cm-1": -59, "symmetry": "B3u", "allowed_in": "infrared", "gruneisen_parameter": null, "slope_cm-1_per_GPa": null, "kinetic_energy_and_motion": "O 72%, La 22%"}, {"frequency_cm-1": 98, "symmetry": "B2g", "allowed_in": "Raman", "gruneisen_parameter": null, "slope_cm-1_per_GPa": null, "kinetic_energy_and_motion": "La 87%"}, {"frequency_cm-1": 130, "symmetry": "B3g", "allowed_in": "Raman", "gruneisen_parameter": null, "slope_cm-1_per_GPa": null, "kinetic_energy_and_motion": "La 99%"}, {"frequency_cm-1": 142, "symmetry": "B1g", "allowed_in": "Raman", "gruneisen_parameter": null, "slope_cm-1_per_GPa": null, "kinetic_energy_and_motion": "O 100%; stretches La–O"}, {"frequency_cm-1": 157, "symmetry": "B2u", "allowed_in": "infrared", "gruneisen_parameter": null, "slope_cm-1_per_GPa": null, "kinetic_energy_and_motion": "Y 67%, La 32%"}, {"frequency_cm-1": 164, "symmetry": "Ag", "allowed_in": "Raman", "gruneisen_parameter": null, "slope_cm-1_per_GPa": null, "kinetic_energy_and_motion": "La 99%"}, {"frequency_cm-1": 180, "symmetry": "B3u", "allowed_in": "infrared", "gruneisen_parameter": null, "slope_cm-1_per_GPa": null, "kinetic_energy_and_motion": "O 51%, La 26%, Y 23%; stretches La–O"}, {"frequency_cm-1": 185, "symmetry": "B1u", "allowed_in": "infrared", "gruneisen_parameter": null, "slope_cm-1_per_GPa": null, "kinetic_energy_and_motion": "La 49%, Y 40%"}, {"frequency_cm-1": 198, "symmetry": "B1u", "allowed_in": "infrared", "gruneisen_parameter": null, "slope_cm-1_per_GPa": null, "kinetic_energy_and_motion": "Y 96%"}, {"frequency_cm-1": 220, "symmetry": "B2u", "allowed_in": "infrared", "gruneisen_parameter": null, "slope_cm-1_per_GPa": null, "kinetic_energy_and_motion": "O 67%, Y 18%, La 15%; stretches La–O and Y–O"}, {"frequency_cm-1": 229, "symmetry": "B3u", "allowed_in": "infrared", "gruneisen_parameter": null, "slope_cm-1_per_GPa": null, "kinetic_energy_and_motion": "O 66%, Y 33%; stretches La–O"}, {"frequency_cm-1": 240, "symmetry": "Au", "allowed_in": "neither Raman nor infrared", "gruneisen_parameter": null, "slope_cm-1_per_GPa": null, "kinetic_energy_and_motion": "Y 72%, O 28%"}, {"frequency_cm-1": 246, "symmetry": "B2g", "allowed_in": "Raman", "gruneisen_parameter": null, "slope_cm-1_per_GPa": null, "kinetic_energy_and_motion": "O 88%"}, {"frequency_cm-1": 269, "symmetry": "Au", "allowed_in": "neither Raman nor infrared", "gruneisen_parameter": null, "slope_cm-1_per_GPa": null, "kinetic_energy_and_motion": "O 72%, Y 28%"}, {"frequency_cm-1": 283, "symmetry": "B2u", "allowed_in": "infrared", "gruneisen_parameter": null, "slope_cm-1_per_GPa": null, "kinetic_energy_and_motion": "Y 82%, O 16%"}, {"frequency_cm-1": 283, "symmetry": "B1u", "allowed_in": "infrared", "gruneisen_parameter": null, "slope_cm-1_per_GPa": null, "kinetic_energy_and_motion": "O 72%, Y 27%; stretches La–O"}, {"frequency_cm-1": 334, "symmetry": "B3g", "allowed_in": "Raman", "gruneisen_parameter": null, "slope_cm-1_per_GPa": null, "kinetic_energy_and_motion": "O 99%; stretches La–O"}, {"frequency_cm-1": 366, "symmetry": "B2g", "allowed_in": "Raman", "gruneisen_parameter": null, "slope_cm-1_per_GPa": null, "kinetic_energy_and_motion": "O 99%"}, {"frequency_cm-1": 374, "symmetry": "B2u", "allowed_in": "infrared", "gruneisen_parameter": null, "slope_cm-1_per_GPa": null, "kinetic_energy_and_motion": "O 99%; stretches Y–O"}, {"frequency_cm-1": 386, "symmetry": "Ag", "allowed_in": "Raman", "gruneisen_parameter": null, "slope_cm-1_per_GPa": null, "kinetic_energy_and_motion": "O 99%; stretches La–O"}, {"frequency_cm-1": 406, "symmetry": "B3g", "allowed_in": "Raman", "gruneisen_parameter": null, "slope_cm-1_per_GPa": null, "kinetic_energy_and_motion": "O 100%; stretches Y–O"}, {"frequency_cm-1": 413, "symmetry": "Ag", "allowed_in": "Raman", "gruneisen_parameter": null, "slope_cm-1_per_GPa": null, "kinetic_energy_and_motion": "O 100%; stretches La–O"}, {"frequency_cm-1": 426, "symmetry": "B1u", "allowed_in": "infrared", "gruneisen_parameter": null, "slope_cm-1_per_GPa": null, "kinetic_energy_and_motion": "O 100%; stretches La–O"}, {"frequency_cm-1": 469, "symmetry": "B3u", "allowed_in": "infrared", "gruneisen_parameter": null, "slope_cm-1_per_GPa": null, "kinetic_energy_and_motion": "O 93%; stretches Y–O"}, {"frequency_cm-1": 504, "symmetry": "B1u", "allowed_in": "infrared", "gruneisen_parameter": null, "slope_cm-1_per_GPa": null, "kinetic_energy_and_motion": "O 96%; stretches Y–O"}, {"frequency_cm-1": 510, "symmetry": "B1g", "allowed_in": "Raman", "gruneisen_parameter": null, "slope_cm-1_per_GPa": null, "kinetic_energy_and_motion": "O 100%; stretches Y–O"}, {"frequency_cm-1": 638, "symmetry": "B3g", "allowed_in": "Raman", "gruneisen_parameter": null, "slope_cm-1_per_GPa": null, "kinetic_energy_and_motion": "O 100%; stretches Y–O"}], "bulk_modulus_GPa": 132, "percent_change_of_axes_for_1_percent_of_volume": {"a": 0.39, "b": 0.48, "c": 0.13}}, "structure": {"cell": {"a": 6.009, "b": 8.673, "c": 5.939}, "sites": [["La", "4e", 0, 0.25, 0.47], ["Y", "4a", 0, 0, 0], ["O", "4e", 0, 0.25, 0.8606], ["O", "8g", 0.25, 0.0808, 0.25]], "relaxed_in": "r²SCAN", "starting_structure": "a calculated one from the Alexandria database"}, "ground_state": {"method": "r²SCAN", "program": "dft", "energy_above_hull_meV_per_atom": 53, "magnetic_order": "none"}, "notes_on_the_results": {"notes": ["An imaginary frequency means that in r²SCAN the crystal would distort along that vibration. Moving the atoms along the vibration at 59i cm⁻¹ would lower the space group to Ima2.", "No shift counts as a value, since the structure is unstable as calculated.", "Its harmonic spectrum, by frozen waves, has a mode of 104i cm⁻¹ at the zone-boundary point q = (0, 0, 1) ≡ (0, 1, 0), so the crystal may distort at 0 K, and all of this is for the undistorted structure.", "The remaining notes are on the crystal's structure and ground state.", "Another structure of this formula, one from the Materials Project in space group Pnma, lies 37 meV per atom below the crystal."]}, "run_times": {"this_property": ["r²SCAN relaxation in a fixed cell, 6 runs (10 atoms, 245 k-points): from 7 s (1 step) to 31 s (4 steps) on 16 vCPUs (AMD EPYC), summing to 81 s.", "r²SCAN DFPT Γ-point phonons with their ground state, 3 runs (10 atoms, 72 k-points): 11 to 24 s each on 16 vCPUs, summing to 50 s.", "Together these used 35 vCPU-minutes."]}}